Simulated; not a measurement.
{"formula": "Rb2TlV2F7", "space_group": "I4/mmm", "property": "effective masses", "method": {"name": "r²SCAN+U without spin–orbit coupling or phonons, as the bare bands' conductivity masses, averaged over each edge's carriers at 300 K", "program": "The DFT code and BoltzTraP2 26.3.1"}, "notes": ["A carrier's mass is the harmonic mean over directions.", "The distance to the next band is the least at one k-point, among the states within 0.1 eV of the edge.", "The masses are averaged over magnetic domains.", "Spin–orbit coupling on its heavy atoms can change the masses markedly.", "The moments are held in their order, which a real crystal may have lost at 300 K. Another order, even of nearly the same energy, can halve or double a heavy mass.", "Values are capped at 50 mₑ. A heavier mass is only rough, and the interpolation's noise can make it far too light.", "These masses can depend strongly on the U, and with the same U two codes differed by a quarter in one of our tests. Real carriers in such a crystal may hop as small polarons, which are left out.", "The remaining notes are on the crystal's structure and ground state.", "In our tests on five chlorides and bromides, the gap in r²SCAN with a U was up to 1.5 eV too narrow. We have tested no fluoride, whose gap may be several eV too narrow.", "With spin–orbit coupling a gap in r²SCAN+U is usually too narrow, so it needn't be nearer the real one than the gap without.", "r²SCAN+U can choose the wrong magnetic order, or give one to a crystal that really has none."], "caution": "Some of these results are doubtful; see the notes after them.", "structure": {"cell": {"a": 4.179, "c": 22.229}, "sites": [["Rb", "4e", 0, 0, 0.1857], ["Tl", "2a", 0, 0, 0], ["V", "4e", 0, 0, 0.4052], ["F", "2b", 0, 0, 0.5], ["F", "4e", 0, 0, 0.3118], ["F", "8g", 0, 0.5, 0.0956]], "relaxed_in": "r²SCAN+U (U = 1 eV on V)", "starting_structure": "a calculated one from the Alexandria database"}, "values": {"electron_mass_mₑ": 0.71, "electron_masses_by_direction_mₑ": {"in the ab plane": 0.47, "along c": "over 50"}, "electron_density_of_states_mass_mₑ": 2.5, "effective_density_of_conduction_states_at_300_K_per_cm3": 9.8e+19, "distance_to_the_next_conduction_band_of_its_spin_eV": 0.0, "hole_mass_mₑ": "over 50", "hole_masses_by_direction_mₑ": {"in the ab plane": "over 50", "along c": "over 50"}, "hole_density_of_states_mass_mₑ": "over 50", "distance_to_the_next_valence_band_of_its_spin_eV": 0.0}, "ground_state": {"method": "r²SCAN+U", "program": "dft", "energy_above_hull_meV_per_atom": 31, "magnetic_order": "antiferromagnetic"}, "notes_on_the_results": {"notes": ["Electrons: 0.47 mₑ in the ab plane and over 3100 along c, with a harmonic mean of 0.71. Their density-of-states mass, with all bands and valleys, is 2.48 mₑ. Two bands of one spin meet at the edge, to within 5 meV.", "Holes: 69 mₑ in the ab plane and 320 along c, with a harmonic mean of 93. Their density-of-states mass, with all bands and valleys, is 51 mₑ. At the edge's own wavevector, the next band of its spin lies 0.01 eV lower. Among the states within 0.1 eV of the edge, that vertical distance falls to zero.", "The magnetic cell is twice as large as the crystal's primitive cell. That folds the bands, so the next band can be the same one, brought from another wavevector.", "The interpolation failed our checks on a uniform k-mesh of 189 points, so these masses are from one of 384, with any finer points near the band edges."], "on_the_method": {"known_error": "We have no test on magnets or on bands as narrow as its holes', whose masses depend strongly on the functional and the U, and whose real carriers often hop as small polarons."}}, "run_times": {"this_property": ["r²SCAN+U single point with band energies, 14 runs (24 atoms, 100 k-points, spin-polarised): from 15 s (bands at 2 k-points) to 11 min (bands at 750 k-points) on 16 vCPUs (Intel Xeon), summing to 35 min.", "BoltzTraP2, band interpolation and Boltzmann transport (24 atoms, 16 bands, 655 irreducible k-points): 26 s on 4 vCPUs (Intel Xeon).", "BoltzTraP2, band interpolation and Boltzmann transport (24 atoms, 16 bands, 1,726 irreducible k-points): 54 s on 32 vCPUs (AMD EPYC).", "Together these used 9.9 vCPU-hours."]}}